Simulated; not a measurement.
{"material": "amorphous Si₆₇Sr₁₆Ta₁₀Ti₇ oxynitride with 23% N", "family": "silicate, aluminate and oxynitride glasses", "design": {"Al": 0, "Mg": 0, "Sr": 16, "La": 0, "Y": 0, "Sc": 0, "Ta": 10, "Ti": 7, "nitrogen": 23}, "nominal_atomic_percent": {"Si": 24.86, "Sr": 5.94, "Ta": 3.71, "Ti": 2.6, "O": 48.43, "N": 14.47}, "method": "A learned potential (a NEP fitted to r²SCAN) cooled 16 melts of about 400 atoms from 3901 K at 7 K/ps in LAMMPS. Anions were kept from pairing in the melts, and any percentage of N in the name is of the anions. The densities and neighbours are the potential's, at 300 K, over the 16 that stayed amorphous. The mean coordination counts the anions around a cation, which lie within 2.1 Å of Si, 3.3 Å of Sr, 2.6 Å of Ta and 2.55 Å of Ti, or 0.1 Å more for nitrogen. The neighbours are counted in the same way. The rest are means over small cells, which the potential quenched faster. r²SCAN in the DFT code relaxed the atoms without spin, in a cell whose volume the potential had set, and HSE06 was run on the result. A gap lies between a cell's highest filled and lowest empty levels at Γ, so tail and defect states count. The formation energy is from the elements' crystals and O₂ and N₂ molecules, with no correction. The quench is many orders of magnitude faster than any real melt's, and the glass has no hydrogen or pores, so a deposited film may be denser or lighter. This composition may crystallise, unmix or lose nitrogen when it is really melted.", "check_against_measurements": {"summary": "This method's density was compared with 56 measurements on bulk silicate, aluminate and oxynitride glasses, of which 23 were new after the potential's last refit. It was 4% low on average and 11% low at worst, in the only glass with Ta, and a change between two glasses was off by 3.7% (root mean square). Only one glass had Ti, and every one with nitrogen also had Mg, Sr, Sc, Y or La. The number density is the same quantity over the known mean mass, so it has the same errors. No deposited film was compared, and nor was any gap, formation energy or coordination number.", "properties": {"density": {"bar": "met", "least_change_taken_as_resolved": "8%"}, "number density": {"bar": "met", "least_change_taken_as_resolved": "8%"}}}, "density_g_per_cm3": {"mean": 3.514, "standard_error": 0.012}, "atoms_per_nm3": {"mean": 70.731, "standard_error": 0.253}, "mean_coordination": {"mean": 4.638, "standard_error": 0.011}, "formation_energy_ev_per_atom": {"mean": -2.531, "standard_error": 0.006}, "r2scan_gap_ev": {"mean": 2.841, "standard_error": 0.067}, "hse06_gap_ev": {"mean": 3.947, "standard_error": 0.083}, "each_glass_density_g_per_cm3": [3.468, 3.456, 3.537, 3.489, 3.526, 3.575, 3.601, 3.561, 3.549, 3.505, 3.537, 3.496, 3.427, 3.529, 3.469, 3.503], "neighbours": {"Si": {"O": {"number": 2.857, "distance_angstrom": 1.641}, "N": {"number": 1.147, "distance_angstrom": 1.717}}, "Sr": {"O": {"number": 5.534, "distance_angstrom": 2.7}, "N": {"number": 1.368, "distance_angstrom": 2.828}}, "Ta": {"O": {"number": 3.437, "distance_angstrom": 1.997}, "N": {"number": 1.773, "distance_angstrom": 2.017}}, "Ti": {"O": {"number": 3.386, "distance_angstrom": 1.931}, "N": {"number": 1.325, "distance_angstrom": 1.985}}}, "small_cells": {"asked": 6, "relaxed": 6, "with_hse06": 6, "whose_relaxation_ended_early": 0, "with_crystalline_order": 0}, "run_times": ["a learned potential's quench at 7 K/ps in LAMMPS, 4 melts to a run, 4 runs (399 to 401 atoms): 3,004 to 3,217 s each on 4 vCPUs (Intel Xeon).", "a learned potential's quench of 6 small cells in LAMMPS (78 atoms): 333 s on 4 vCPUs (AMD EPYC).", "r²SCAN relaxation, 6 runs (76 to 80 atoms): 40 to 167 s each on 16 vCPUs (Intel Xeon).", "r²SCAN single point, 6 runs (76 to 80 atoms): 9 to 14 s each on 16 vCPUs (Intel Xeon).", "HSE06 single point, 6 runs (76 to 80 atoms): 20 to 31 s each on 16 vCPUs (Intel Xeon)."]}